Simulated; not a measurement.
{"material": "Pm-3m LaB₆(111) on Fm-3m Rh₂P(111)", "family": "joints between two conductors", "design": {"substrate": "Rh2P", "film": "LaB6", "fit": 1}, "method": "One abrupt interface between two stoichiometric slabs in vacuum, at 0 K, with the film strained to the substrate. Indices are on the axes of each space group's standard setting. Each crystal was relaxed beforehand in r²SCAN+rVV10 in VASP. The learned potential PET-MAD ranked its faces and endings, and with D3 chose the arrangement, and but for magnetic metals and some other magnets set the film's thinning and inner displacements and each slab's far face, which DFT holds as they are. r²SCAN+rVV10 in our DFT code (PAW, 480 eV, dipole correction) relaxed up to 6 Å on each side of the interface, and the same atoms of each slab alone, for up to three pairs of endings. The values are those of the pair with the highest work of separation less the cost of its two cuts, which is the potential's less what the bare slabs gain in DFT.", "check_against_measurements": {"summary": "The works were compared with published values for 30 pairs. The 6 pairs of solid elements, whose values rest on estimated surface energies, were 0.27 J/m² off (root mean square), but the 24 of a metal on a carbide, nitride or boride, mostly measured as liquid drops and then raised by 28% (the median by which the solid metals' calculated surface energies exceed their liquids' measured surface tensions), were 1.3 J/m² too high on average, and their differences hardly beat predicting none (1.15 against 1.26 J/m²). The work functions of 41 faces, nearly all of elements, were 0.31 eV off, and 0.11 eV too low on average. Works between other compounds, and the distance, are unchecked. About a fifth of the library was added after this comparison: most of its magnets, ordered alloys and semimetals, every crystal of over 24 atoms, and those with Pr, Nd or a noble gas.", "properties": {"work of separation": {"bar": "missed, with an error in a change of 1.18 J/m², against a bar of 0.45 and 1.44 for predicting no change", "least_change_taken_as_resolved": "1.45 J/m²"}, "contact potential": {"bar": "missed, with an error in a change of 0.41 eV, against a bar of 0.30 and 0.82 for predicting no change", "least_change_taken_as_resolved": "0.45 eV"}}}, "warnings": ["Nothing tests how far the two crystals would react in time, or whether this interface could be grown. Other faces, endings or oxygen contents can give very different values."], "substrate": {"formula": "Rh2P", "space_group": "Fm-3m", "lattice_lengths_A": [5.498, 5.498, 5.498], "face": "(111)", "cells_in_the_ending": 1, "outer_planes_before_relaxing": "Rh, P at 0.8 Å, Rh at 1.6 Å", "on_the_relaxed_bare_face": "each element's outermost atom lies at a depth of 0.0 Å for Rh and 0.7 Å for P", "bare_work_function_eV": 4.68}, "film": {"formula": "LaB6", "space_group": "Pm-3m", "lattice_lengths_A": [4.148, 4.148, 4.148], "face": "(111)", "cells_in_the_ending": 1, "outer_planes_before_relaxing": "B₃, La at 0.5 Å, B₃ at 1.0 Å, B₃ at 2.4 Å", "on_the_relaxed_bare_face": "each element's outermost atom lies at a depth of 0.0 Å for B and 0.4 Å for La", "note": "The lattice lengths are the unstrained crystal's, and the bare levels the strained film's.", "bare_work_function_eV": 3.84}, "fit": "3 cells of LaB₆(111) on 7 of Rh₂P(111), with [2-1-1] along [2-31], in 91.6 Å² and 189 atoms; the film is strained by +1.2% and +1.2% in the plane and −0.9% along its normal", "values": {"work_of_separation_J_per_m2": 2.08, "shortest_distance_across_A": 2.15, "contact_potential_eV": -0.85}, "standard_errors": {}, "definitions": {"work_of_separation_J_per_m2": "The energy to part the interface into two relaxed slabs, with the film still strained.", "shortest_distance_across_A": "The shortest distance between an atom of the substrate and one of the film.", "contact_potential_eV": "The film's work function less the substrate's, on the bare faces that join."}, "search": ["the learned potential PET-MAD, with D3's dispersion, relaxed 32 placings, and has a work of separation of 2.18 J/m² for this one", "Rh₂P ends, before relaxing and in one cell of its face, in Rh, P at 0.8 Å, Rh at 1.6 Å", "LaB₆ ends, before relaxing and in one cell of its face, in B₃, La at 0.5 Å, B₃ at 1.0 Å, B₃ at 2.4 Å"], "other_endings": [], "bonding": "shortest distance across 2.15 Å (B–Rh, the film's atom first); contacts within 1.17 times their covalent radii and 0.7 Å of both atoms' shortest: B–Rh 13.1 per nm² at 2.15–2.43 Å, La–Rh 3.3 per nm² at 2.77–2.79 Å, La–P 3.3 per nm² at 3.29–3.30 Å", "structure": {"cell_A": [[-1.944, 10.1, 0.0], [-7.775, -6.734, 0.0], [0.0, 0.0, 38.4]], "symbols": "Rh P Rh Rh P Rh Rh P Rh Rh P Rh Rh P Rh Rh P Rh Rh P Rh Rh P Rh Rh P Rh Rh P Rh Rh P Rh Rh P Rh Rh P Rh Rh P Rh Rh P Rh Rh P Rh Rh P Rh Rh P Rh Rh P Rh Rh P Rh Rh P Rh Rh P Rh Rh P Rh Rh P Rh Rh P Rh Rh P Rh Rh P Rh Rh P Rh B B B La B B B B B B La B B B B B B La B B B B B B La B B B B B B La B B B B B B La B B B B B B La B B B B B B La B B B B B B La B B B B B B La B B B B B B La B B B B B B La B B B B B B La B B B B B B La B B B B B B La B B B", "substrate_atoms": 84, "positions_from_the_learned_potential_A": [[-5.83, -1.13, 7.7], [-5.83, -3.37, 8.42], [-3.89, -2.25, 9.23], [-5.83, -3.37, 10.8], [-3.89, -2.24, 11.59], [-5.83, -1.12, 12.37], [-3.89, -2.24, 13.96], [-5.84, -1.12, 14.75], [-5.84, -3.37, 15.53], [-5.82, -1.14, 17.13], [-5.83, -3.39, 17.9], [-3.75, -2.19, 18.69], [-7.77, 2.24, 7.7], [-7.77, -0.0, 8.42], [-5.83, 1.12, 9.23], [-7.77, -0.0, 10.8], [-5.83, 1.12, 11.59], [-7.78, 2.24, 12.37], [-5.84, 1.12, 13.95], [-7.77, 2.24, 14.73], [-7.77, -0.0, 15.53], [-7.78, 2.22, 17.12], [-7.76, 0.01, 17.9], [-5.8, 1.17, 18.72], [-3.88, 2.24, 7.7], [-3.89, -0.0, 8.42], [-1.94, 1.12, 9.23], [-3.89, -0.0, 10.8], [-1.94, 1.12, 11.59], [-3.89, 2.24, 12.37], [-1.94, 1.13, 13.96], [-3.88, 2.25, 14.73], [-3.9, 0.02, 15.52], [-3.87, 2.26, 17.12], [-3.92, 0.02, 17.87], [-1.97, 0.97, 18.69], [-5.83, 5.61, 7.7], [-5.83, 3.36, 8.42], [-3.89, 4.49, 9.23], [-5.83, 3.37, 10.8], [-3.89, 4.49, 11.59], [-5.83, 5.61, 12.37], [-3.89, 4.49, 13.95], [-5.84, 5.62, 14.73], [-5.83, 3.37, 15.52], [-5.85, 5.62, 17.12], [-5.83, 3.37, 17.83], [-3.94, 4.5, 18.73], [-7.77, -4.49, 7.7], [-9.72, 3.36, 8.42], [-7.77, 4.49, 9.23], [-9.72, 3.37, 10.8], [-7.78, 4.49, 11.59], [-7.78, -4.49, 12.37], [-7.77, 4.49, 13.95], [-7.77, -4.48, 14.75], [-9.7, 3.37, 15.52], [-7.8, -4.5, 17.13], [-9.69, 3.38, 17.87], [-7.76, 4.43, 18.72], [-1.94, 5.61, 7.7], [-1.94, 3.36, 8.42], [-7.77, -2.25, 9.23], [-1.94, 3.37, 10.8], [-7.78, -2.24, 11.59], [-1.94, 5.61, 12.37], [-7.78, -2.24, 13.96], [-1.94, 5.61, 14.75], [-1.95, 3.38, 15.53], [-1.94, 5.64, 17.13], [-1.96, 3.38, 17.9], [-7.78, -2.24, 18.7], [-1.94, -1.13, 7.7], [-3.89, 6.73, 8.42], [-1.94, 7.85, 9.23], [-3.89, 6.73, 10.8], [-1.94, 7.86, 11.59], [-1.94, -1.12, 12.37], [-1.94, 7.85, 13.96], [-1.94, -1.12, 14.71], [-3.9, 6.71, 15.52], [-1.95, -1.12, 17.0], [-3.89, 6.71, 17.87], [-2.06, 7.96, 18.69], [-2.77, 3.16, 30.7], [-9.13, 0.51, 30.7], [-5.6, 6.43, 30.7], [-1.95, -1.14, 30.3], [-3.05, 4.62, 30.0], [-2.48, 6.26, 30.0], [-4.19, 5.94, 30.0], [-3.43, 6.6, 28.52], [-4.01, 4.95, 28.52], [-2.29, 5.27, 28.52], [-4.53, -3.37, 27.96], [-3.7, 7.97, 27.56], [-1.18, -0.46, 27.56], [-2.92, -0.8, 27.56], [-2.16, -0.14, 26.1], [-2.7, -1.81, 26.11], [-2.93, 8.67, 26.1], [-3.24, 5.61, 25.64], [-2.42, 1.25, 25.15], [-3.77, -2.72, 25.15], [-1.6, 8.19, 25.15], [-2.79, 3.28, 23.73], [-1.43, 7.2, 23.72], [-5.55, 6.39, 23.72], [-1.94, -1.13, 23.07], [-3.07, 4.68, 22.78], [-2.52, 6.35, 22.75], [-4.24, 5.99, 22.76], [-3.5, 6.67, 21.29], [-4.03, 4.99, 21.3], [-2.31, 5.35, 21.33], [-4.63, -3.53, 20.94], [-3.79, 7.96, 20.16], [-1.12, -0.53, 20.17], [-2.88, -0.7, 20.17], [-8.6, 2.04, 30.7], [-5.24, -3.98, 30.7], [-1.71, 1.94, 30.7], [-7.78, -2.26, 30.3], [-8.89, 3.5, 30.0], [-6.37, -4.96, 30.0], [-0.3, 1.45, 30.0], [-7.32, -4.62, 28.52], [-0.12, 0.46, 28.52], [-8.12, 4.15, 28.52], [-2.59, 2.24, 27.96], [-7.58, -3.25, 27.56], [-7.01, -1.58, 27.56], [-0.97, 4.82, 27.56], [-7.99, -1.26, 26.1], [-0.75, 3.81, 26.11], [-6.82, -2.56, 26.1], [-7.13, -5.62, 25.64], [-8.24, 0.11, 25.15], [-1.81, 2.91, 25.15], [-5.51, -3.02, 25.15], [-8.6, 2.1, 23.72], [-5.35, -4.05, 23.73], [-1.65, 1.9, 23.72], [-7.78, -2.26, 23.26], [-8.91, 3.44, 22.76], [-6.41, -5.0, 22.78], [-0.36, 1.37, 22.75], [-7.37, -4.68, 21.33], [-0.16, 0.36, 21.29], [-8.16, 4.11, 21.3], [-2.68, 2.39, 20.94], [-7.63, -3.2, 20.66], [-7.02, -1.65, 20.66], [-8.68, -1.9, 20.66], [-4.71, -2.45, 30.7], [-3.3, 1.63, 30.7], [-7.54, 0.81, 30.7], [-5.84, 3.35, 30.3], [-5.0, -0.99, 30.0], [-4.43, 0.65, 30.0], [-6.13, 0.33, 30.0], [-5.38, 0.99, 28.52], [-5.95, -0.66, 28.52], [-4.24, -0.34, 28.52], [-8.42, 1.12, 27.96], [-5.64, 2.36, 27.56], [-5.07, 4.03, 27.56], [-6.8, 3.69, 27.56], [-6.05, 4.35, 26.1], [-6.59, 2.68, 26.11], [-4.87, 3.05, 26.1], [-5.19, -0.0, 25.64], [-6.31, 5.72, 25.15], [-7.64, 1.77, 25.15], [-3.56, 2.6, 25.15], [-4.72, -2.37, 23.72], [-3.37, 1.6, 23.72], [-7.43, 0.76, 23.73], [-5.83, 3.35, 23.14], [-4.9, -1.0, 22.75], [-4.37, 0.67, 22.76], [-6.08, 0.31, 22.77], [-5.33, 0.98, 21.29], [-5.88, -0.68, 21.33], [-4.13, -0.32, 21.29], [-8.24, 1.1, 20.94], [-5.66, 2.39, 20.47], [-5.08, 4.0, 20.48], [-6.77, 3.7, 20.48]], "relaxed_positions_A": [[-5.83, -1.13, 7.7], [-5.83, -3.37, 8.42], [-3.89, -2.25, 9.23], [-5.83, -3.37, 10.8], [-3.89, -2.24, 11.59], [-5.83, -1.12, 12.37], [-3.89, -2.25, 13.96], [-5.83, -1.12, 14.76], [-5.84, -3.37, 15.55], [-5.81, -1.14, 17.18], [-5.84, -3.4, 17.91], [-3.72, -2.19, 18.74], [-7.77, 2.24, 7.7], [-7.77, -0.0, 8.42], [-5.83, 1.12, 9.23], [-7.77, -0.0, 10.8], [-5.83, 1.12, 11.59], [-7.78, 2.24, 12.37], [-5.84, 1.13, 13.95], [-7.77, 2.23, 14.75], [-7.77, -0.02, 15.55], [-7.78, 2.19, 17.16], [-7.75, -0.0, 17.91], [-5.79, 1.2, 18.78], [-3.88, 2.24, 7.7], [-3.89, -0.0, 8.42], [-1.94, 1.12, 9.23], [-3.89, -0.0, 10.8], [-1.94, 1.12, 11.59], [-3.89, 2.24, 12.37], [-1.94, 1.12, 13.96], [-3.88, 2.24, 14.75], [-3.91, 0.01, 15.54], [-3.86, 2.26, 17.15], [-3.9, 0.01, 17.89], [-1.97, 0.95, 18.72], [-5.83, 5.61, 7.7], [-5.83, 3.36, 8.42], [-3.89, 4.49, 9.23], [-5.83, 3.37, 10.8], [-3.89, 4.49, 11.59], [-5.83, 5.61, 12.37], [-3.89, 4.47, 13.95], [-5.83, 5.61, 14.75], [-5.83, 3.36, 15.55], [-5.87, 5.63, 17.16], [-5.83, 3.36, 17.88], [-3.97, 4.46, 18.77], [-7.77, -4.49, 7.7], [-9.72, 3.36, 8.42], [-7.77, 4.49, 9.23], [-9.72, 3.37, 10.8], [-7.78, 4.49, 11.59], [-7.78, -4.49, 12.37], [-7.77, 4.49, 13.95], [-7.77, -4.5, 14.76], [-9.69, 3.37, 15.54], [-7.79, -4.51, 17.19], [-9.7, 3.36, 17.9], [-7.73, 4.4, 18.79], [-1.94, 5.61, 7.7], [-1.94, 3.36, 8.42], [-7.77, -2.25, 9.23], [-1.94, 3.37, 10.8], [-7.78, -2.24, 11.59], [-1.94, 5.61, 12.37], [-7.77, -2.25, 13.96], [-1.95, 5.6, 14.76], [-1.93, 3.37, 15.55], [-1.94, 5.62, 17.18], [-1.95, 3.37, 17.91], [-7.77, -2.25, 18.78], [-1.94, -1.13, 7.7], [-3.89, 6.73, 8.42], [-1.94, 7.85, 9.23], [-3.89, 6.73, 10.8], [-1.94, 7.86, 11.59], [-1.94, -1.12, 12.37], [-1.94, 7.84, 13.96], [-1.94, -1.13, 14.7], [-3.89, 6.69, 15.54], [-1.94, -1.14, 16.99], [-3.9, 6.7, 17.89], [-2.08, 7.95, 18.74], [-2.76, 3.17, 30.78], [-9.12, 0.51, 30.77], [-5.59, 6.43, 30.77], [-1.94, -1.13, 30.37], [-3.04, 4.63, 30.07], [-2.47, 6.27, 30.07], [-4.18, 5.94, 30.08], [-3.42, 6.6, 28.59], [-4.0, 4.95, 28.59], [-2.28, 5.28, 28.59], [-4.52, -3.37, 28.03], [-3.69, 7.97, 27.63], [-1.17, -0.45, 27.63], [-2.91, -0.79, 27.63], [-2.15, -0.13, 26.18], [-2.69, -1.8, 26.18], [-2.92, 8.67, 26.18], [-3.23, 5.61, 25.72], [-2.4, 1.24, 25.24], [-3.76, -2.71, 25.24], [-1.6, 8.2, 25.24], [-2.77, 3.28, 23.8], [-1.42, 7.19, 23.8], [-5.53, 6.39, 23.8], [-1.94, -1.12, 23.29], [-3.06, 4.67, 22.86], [-2.51, 6.36, 22.83], [-4.23, 5.98, 22.85], [-3.49, 6.68, 21.38], [-4.02, 4.99, 21.39], [-2.3, 5.35, 21.41], [-4.67, -3.49, 20.99], [-3.78, 7.97, 20.26], [-1.12, -0.52, 20.25], [-2.86, -0.71, 20.26], [-8.59, 2.04, 30.78], [-5.23, -3.98, 30.77], [-1.7, 1.94, 30.77], [-7.77, -2.26, 30.37], [-8.88, 3.5, 30.07], [-6.36, -4.95, 30.07], [-0.29, 1.45, 30.08], [-7.31, -4.62, 28.59], [-0.11, 0.46, 28.59], [-8.11, 4.16, 28.59], [-2.58, 2.24, 28.03], [-7.57, -3.25, 27.63], [-7.0, -1.57, 27.63], [-0.96, 4.82, 27.63], [-7.98, -1.26, 26.18], [-0.74, 3.81, 26.18], [-6.81, -2.55, 26.18], [-7.12, -5.61, 25.72], [-8.23, 0.1, 25.23], [-1.8, 2.92, 25.23], [-5.5, -3.02, 25.24], [-8.59, 2.11, 23.8], [-5.34, -4.04, 23.8], [-1.62, 1.9, 23.8], [-7.76, -2.25, 23.37], [-8.89, 3.43, 22.84], [-6.39, -4.99, 22.86], [-0.35, 1.38, 22.84], [-7.36, -4.67, 21.41], [-0.14, 0.36, 21.38], [-8.13, 4.12, 21.4], [-2.62, 2.43, 21.0], [-7.63, -3.2, 20.74], [-7.01, -1.65, 20.74], [-8.67, -1.89, 20.74], [-4.7, -2.45, 30.78], [-3.29, 1.63, 30.77], [-7.53, 0.82, 30.77], [-5.83, 3.36, 30.37], [-4.99, -0.98, 30.07], [-4.42, 0.66, 30.07], [-6.12, 0.33, 30.08], [-5.37, 0.99, 28.59], [-5.94, -0.66, 28.59], [-4.22, -0.33, 28.59], [-8.41, 1.12, 28.03], [-5.63, 2.36, 27.63], [-5.06, 4.04, 27.63], [-6.79, 3.7, 27.63], [-6.04, 4.35, 26.18], [-6.58, 2.69, 26.18], [-4.86, 3.06, 26.18], [-5.18, -0.0, 25.72], [-6.3, 5.72, 25.24], [-7.63, 1.78, 25.24], [-3.55, 2.6, 25.24], [-4.72, -2.36, 23.8], [-3.36, 1.6, 23.8], [-7.43, 0.76, 23.8], [-5.82, 3.38, 23.27], [-4.9, -1.0, 22.83], [-4.36, 0.68, 22.84], [-6.08, 0.32, 22.86], [-5.33, 0.99, 21.39], [-5.87, -0.67, 21.41], [-4.12, -0.31, 21.38], [-8.24, 1.06, 21.0], [-5.65, 2.4, 20.56], [-5.08, 4.01, 20.56], [-6.75, 3.7, 20.57]], "largest_force_eV_per_A": 0.074}, "run_times": ["structure search with the learned potential PET-MAD and D3 (189 atoms): 389 s on 16 vCPUs (AMD EPYC).", "r²SCAN+rVV10 relaxation of a slab in our DFT code, 3 runs (84 to 189 atoms): 52 to 343 s each on 16 vCPUs (AMD EPYC).", "r²SCAN+rVV10 single point of a slab in our DFT code, 3 runs (84 to 189 atoms): 45 to 522 s each on 16 vCPUs (AMD EPYC, Intel Xeon)."]}